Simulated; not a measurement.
{"formula": "Mg2HfO4", "space_group": "C2/m", "property": "point defect", "of": {"defect": "Mg on Hf's site"}, "method": {"name": "HSE06 supercell at one k-point, with the atoms held where r²SCAN left them after a search in PBEsol, and corrected for its size", "program": "VASP 6.6.1, with our DFT code for the band gap and the permittivities, and pydefect 0.10.1 for the correction", "known_error": "This sort of defect wasn't checked systematically, but donors' levels deeper than 0.1 eV were 0.3 eV from measured ones on average, and anion vacancies' 0.5 eV; it binds localised holes less deeply than our study in r²SCAN, by up to 2 eV in the widest gaps."}, "notes": ["Charges from +2 to −2 were calculated, in a supercell of 63 atoms whose images lie 9.8 Å apart. There, at one mean-value k-point, away from Γ, VASP relaxed 17 defect structures with PBEsol, and then, with r²SCAN, the best at each charge that the defect held. A relaxation stops, often at its first step in the second functional, once it is predicted to gain under 4 meV more in the first or 8 meV in the second, and that gain is counted. One that runs out of steps may have up to 50 meV left. The size correction (after Kumagai and Oba) uses a static permittivity of 5.6 to 19.1 by axis.", "VASP then ran HSE06 on three of the defect's structures and on the perfect cell, with the atoms held. Those are the states that were stable in r²SCAN or might become so, and the hybrid hasn't tested any other charge. The valence-band top is the perfect cell's highest level, moved by r²SCAN's step from its k-point to the true top, and the gap of 5.5 eV is HSE06's by our DFT code. These values leave out spin–orbit coupling, which hardly changes the ground state's gap.", "This Mg has no valence electron left to give once the defect's charge is −2, so at 0 the further holes are on the host's atoms. Only the nearest neighbours are listed, so longer bonds may be left out.", "The remaining notes are on the crystal's structure and ground state.", "The gap in r²SCAN is typically 20 to 30% too narrow, by our tests."], "caution": "Some of these results are doubtful; see the notes after them.", "structure": {"cell": {"a": 10.979, "b": 3.302, "c": 5.133, "beta": 106.39}, "sites": [["Mg", "4i", 0.3538, 0, 0.4777], ["Hf", "2a", 0, 0, 0], ["O", "4i", 0.1628, 0, 0.3217], ["O", "4i", 0.4478, 0, 0.2057]], "relaxed_in": "r²SCAN", "starting_structure": "a calculated one from the Alexandria database"}, "values": {"host_band_gap_eV": 5.49, "stable_charges": [0, -2], "further_charges_may_be_stable": true, "transition_levels": [{"charges": "0/-2", "above_valence_band_eV": 1.36, "below_conduction_band_eV": 4.12}]}, "ground_state": {"method": "r²SCAN", "program": "our DFT code", "energy_above_hull_meV_per_atom": 90, "magnetic_order": "none"}, "notes_on_the_results": {"notes": ["As the Fermi level rises through the gap, the defect's charge goes from 0 to −2. (0/−2) lies 1.36 eV above the valence-band top and 4.12 eV below the conduction-band bottom. It takes more than one electron at once, but there the charge −1 lies 0.02 eV higher, so near that a negative U isn't shown. No positive state was found to be stable in the gap.", "Counting from the valence-band top, the study from r²SCAN's energies, in the same gap, has (0/−1) unsettled at 0.48 eV; (−1/−2) at 2.06 eV. That study's energy at a charge of −1 isn't plain r²SCAN's, whose self-interaction tends to spread a carrier. The trapped hole's energy is taken from its orbital, as calculated in the same structure without that carrier.", "At a charge of −2, it has 6 O at 2.03 to 2.25 Å, where Hf had 6 O at 2.06 to 2.12 Å. At a charge of 0, it has 6 O at 1.92 to 2.24 Å, where Hf had 6 O at 2.06 to 2.12 Å, and lies 0.3 Å off the site, and one O atom has moved 0.8 Å off its site, and two O have formed a bond of 1.57 Å.", "At a charge of 0, HSE06 leaves a force of 1.0 eV/Å, net of any in the perfect cell, on an atom, so that state might gain up to some tenths of an eV by relaxing. With self-interaction taken out, the study in r²SCAN traps a hole 2.06 eV from the valence-band top, at a charge of −1. Methods can differ by half an eV or more on such a carrier, even on one structure.", "At a charge of +1, r²SCAN's own state would be stable. It is left out, since this method can't put a further hole's energy on the same footing as the trapped first one's, so the defect may well turn positive.", "In r²SCAN another spin lay about as low at a charge of 0. The hybrid wasn't run with that spin, so such a charge may be more stable than it seems here.", "HSE06 often makes so wide a gap too narrow, by a few tenths of an eV or, in the widest, by over 2 eV, so levels may lie further from one edge or both than is given, and one just inside the true gap may be missed."]}, "run_times": {"this_property": ["Our DFT code, r²SCAN single point (7 atoms, 120 k-points): 6 s on 4 vCPUs (AMD EPYC).", "Our DFT code, HSE06 single point with band energies (7 atoms, 72 k-points, bands at 1 k-point): 24 s on 16 vCPUs (AMD EPYC).", "Our DFT code, r²SCAN single point with band energies (7 atoms, 225 k-points, bands at 4 k-points): 8 s on 4 vCPUs (AMD EPYC).", "Our DFT code, r²SCAN DFPT Γ-point phonons, permittivity and Born charges with their ground state (7 atoms, 120 k-points, further k-points of its own for the field's response): 14 s on 16 vCPUs (AMD EPYC).", "pydefect, finite-size charge corrections, 26 runs: 2 to 6 s each on 4 vCPUs, summing to 84 s.", "Its runs, timed or not, include those on the perfect crystal, and the semilocal search for the defect's structures."]}}